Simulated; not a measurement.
{"formula": "TlOsCl5", "space_group": "P-1", "property": "band gap", "method": {"name": "HSE06, without phonons or spin–orbit coupling", "program": "dft", "known_error": "In our one test on a magnet of a 4d or 5d metal HSE06's gap was about 2 eV wider than the measured one, and in 44 magnetic insulators of 3d metals it missed by 0.7 eV on average."}, "notes": ["The least direct gap is taken within one spin.", "Spin–orbit coupling, which is left out, may narrow this gap.", "In our tests on 202 insulators with thallium, it took 0.15 eV off the gap in the median, and up to 1.0.", "HSE06 with spin–orbit coupling isn't set up here for magnets.", "Coordinates of k are in the reciprocal axes of the conventional cell.", "The remaining notes are on the crystal's structure and ground state.", "The ground state's two gaps alone don't show whether spin–orbit coupling has inverted the bands.", "The magnetic orders were compared without spin–orbit coupling, which is strong on Os, and can change which is lowest.", "r²SCAN+rVV10 can choose the wrong magnetic order, or give one to a crystal that really has none."], "caution": "The crystal's structure or ground state is in some doubt; see the notes after the results.", "values": {"band_gap_eV": 1.37, "gap_type": "between opposite spins", "valence_top_at": "zone-boundary point k = (0, 0.5, 0.5)", "conduction_bottom_at": "zone-boundary point k = (0, 0, 0.5)", "least_direct_gap_eV": 1.51, "least_direct_gap_at": "zone-boundary point k = (0.5, 0, 0)", "band_gap_with_spin_orbit_eV": null}, "structure": {"cell": {"a": 6.51, "b": 6.923, "c": 8.649, "alpha": 77.34, "beta": 68.95, "gamma": 72.79}, "sites": [["Tl", "2i", 0.1629, 0.5343, 0.7231], ["Os", "1a", 0, 0, 0], ["Os", "1f", 0.5, 0, 0.5], ["Cl", "2i", 0.1359, 0.0436, 0.7039], ["Cl", "2i", 0.2396, 0.1743, 0.0216], ["Cl", "2i", 0.2534, 0.6872, 0.0261], ["Cl", "2i", 0.3463, 0.3129, 0.367], ["Cl", "2i", 0.3707, 0.8235, 0.3717]], "relaxed_in": "r²SCAN+rVV10", "starting_structure": "a calculated one from the Alexandria database"}, "ground_state": {"method": "r²SCAN+rVV10", "program": "dft", "energy_above_hull_meV_per_atom": 46, "band_gap_eV": 0.37, "band_gap_with_spin_orbit_eV": 0.24, "magnetic_order": "ferrimagnetic"}, "notes_on_the_results": {"notes": ["The valence top is in the spin of the positive moments, and the conduction bottom in the other.", "The remaining notes are on the crystal's structure and ground state.", "The crystal's relaxation began in space group C2/c with 14 atoms in the primitive cell, and didn't keep that symmetry.", "Its opposed Os moments are equal, as in an antiferromagnet, and it counts as ferrimagnetic only because no symmetry relates their sites.", "Against the structure on which the magnetic orders were first compared, the lowest one's relaxation strains the crystal by up to 15.1% and shifts atoms by up to 0.94 Å."]}, "run_times": {"this_property": ["HSE06 single point with band energies (14 atoms, 24 k-points, bands at 5 k-points, spin-polarised): 71 s on 16 vCPUs (Intel Xeon)."]}}